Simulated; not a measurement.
{"formula": "Np2O2S", "space_group": "P-3m1", "property": "orbital make-up of the electronic states", "method": {"name": "r²SCAN, with Löwdin's projections of the states", "program": "our DFT code", "known_error": "In our tests on 61 crystals, our DFT code and VASP agreed within 0.05 eV on a centre and 1 point on a share nine times in ten, but another choice of orbitals often changes a share by 10 to 60% of itself, and typically moves a centre by 0.1 eV, or by 0.3 for an early metal's d and 0.7 for a metal's p."}, "notes": ["Our DFT code projects the states on free atoms' orbitals, made orthogonal by Löwdin's method, and our own script averages over energy, so counts and shares are approximate.", "A shell's centre is the mean energy of the middle 80% of its filled states, over all its element's atoms, and its marks are the means around their 10% and 90% points. Its count includes its share of the bonds, so a formally empty shell has one too.", "What a shell has below the lowest energy that is counted, as in the 2s bands of N, O and F, is left out, so its count can be short.", "Energies are from the valence-band top, and states are counted down to −12 eV. A shell may have gaps between its marks, so its centre is a mean and needn't be a level. Weight in a distant band can pull a mark far out, and the centre too.", "In reality the 5f states of Np are much changed by spin–orbit coupling and by correlation, which are left out, so their figures are only a rough guide.", "The shares of the highest filled and the lowest empty state are means over any states that are degenerate with them. Those within 0.3 eV can differ, since a flatter band nearby can outweigh that state.", "The rest of the states lies in shells that aren't named, such as most elements' outer s, or in no orbital, as between the atoms. Most metals' empty p shells aren't projected on, so their neighbours' counts and shares take in part of that weight.", "The d shell of Np is wide enough to take in part of the neighbours' states, so its weight in the filled states can be too high.", "The remaining notes are on the crystal's structure and ground state.", "A partly filled 5f shell has several states in r²SCAN, and a calculation can end in one that is up to 0.1 eV per atom above the lowest, with another gap and another ranking of the magnetic orders.", "The ground state's moments on neptunium are the spins alone, without the orbital moments that spin–orbit coupling brings. The real moments on neptunium, and their order, may be quite different, or they may vanish.", "r²SCAN puts the filled 5f levels of neptunium too high and the empty ones too low, so the real gap may be much wider than r²SCAN's, as it was by 1.5 to 2 eV in our tests of three dioxides.", "With spin–orbit coupling a gap in r²SCAN is usually too narrow, so it needn't be nearer the real one than the gap without.", "r²SCAN can choose the wrong magnetic order, or give one to a crystal that really has none."], "caution": "The crystal's structure or ground state is in some doubt; see the notes after the results.", "structure": {"cell": {"a": 3.927, "c": 6.839}, "sites": [["Np", "2d", "1/3", "2/3", 0.2783], ["O", "2d", "1/3", "2/3", 0.6272], ["S", "1a", 0, 0, 0]], "relaxed_in": "r²SCAN", "starting_structure": "a calculated one from the Materials Project"}, "values": {"filled_shells": {"Np 6d": {"electrons_per_atom": 1.4, "centre_eV": -4.82, "lower_mark_eV": -6.0, "upper_mark_eV": -1.8}, "Np 5f": {"electrons_per_atom": 4.1, "centre_eV": -0.47, "lower_mark_eV": -2.7, "upper_mark_eV": -0.1}, "O 2p": {"electrons_per_atom": 4.7, "centre_eV": -4.98, "lower_mark_eV": -5.9, "upper_mark_eV": -3.7}, "S 3p": {"electrons_per_atom": 4.6, "centre_eV": -3.74, "lower_mark_eV": -5.2, "upper_mark_eV": -3.0}}, "shares_within_0.3_eV_of_the_valence_band_top_percent": {"Np 5f": 90, "O 2p": 4, "S 3p": 3, "Np 6d": 2, "the rest": 1}, "shares_within_0.3_eV_of_the_conduction_band_bottom_percent": {"Np 5f": 62, "Np 6d": 28, "O 2p": 5, "S 3p": 1, "the rest": 5}, "shares_of_the_highest_filled_state_percent": {"Np 5f": 85, "S 3p": 7, "O 2p": 4, "Np 6d": 1, "the rest": 2}, "shares_of_the_lowest_empty_state_percent": {"Np 6d": 53, "Np 5f": 38, "O 2p": 6, "the rest": 2}}, "ground_state": {"method": "r²SCAN", "program": "our DFT code", "energy_above_hull_meV_per_atom": 0, "magnetic_order": "antiferromagnetic"}, "notes_on_the_results": {"notes": ["The remaining notes are on the crystal's structure and ground state.", "In its magnetic order, a distortion strains the crystal by up to 0.5% and shifts atoms by up to 0.03 Å, which is averaged out in the structure that is given."]}, "run_times": {"this_property": ["Our DFT code, r²SCAN single point with density of states (10 atoms, 200 k-points, 896-point k-mesh for the density of states, spin-polarised): 73 s on 16 vCPUs (Intel Xeon)."]}}